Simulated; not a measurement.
{"formula": "Zr2RhGa2", "space_group": "C2/m", "property": "optical response and colour of a metal", "method": {"name": "r²SCAN", "program": "dft", "known_error": "In our tests on 21 metals, its reflectance near 633 nm missed the measured one by 4 percentage points in the median, but by 19 to 28 in copper, TiN and AuAl₂, and in an earlier test by 38 in VN."}, "notes": ["The spectrum is that of independent particles, without local fields or spin–orbit coupling. The free electrons' damping isn't calculated, but taken as 0.1 eV. The transitions between bands are smeared by 0.1 eV, and their lifetimes, which would smooth peaks and dips, are left out.", "A reflectance is a flat surface's at normal incidence, and the colour is that of its mirror reflection in daylight. They and ε are means over polarisations. The film is free-standing and has that mean ε, and the sunlight is AM1.5G. The sphere is far smaller than the wavelength, and a value for a range is a mean over photon energy.", "The lowest plasmon is taken as the first energy at which ε₁ rises through zero with an ε₂ under 2, or under 5 if that zero is sharp. The strongest peak of energy loss can lie far higher. Over 8 eV ε₁ often grazes zero, so the plasmon can be many eV wide, and another zero could have counted. Its energy hasn't been tested against measurement."], "values": {"unscreened_plasma_energy_of_free_electrons_eV": 3.12, "least_unscreened_plasma_energy_over_polarisations_eV": 2.15, "polarisation_of_plasmon_and_onset": "in the direction in which the crystal conducts best", "lowest_plasmon_eV": 16.34, "interband_onset_eV": null, "reflectance_percent": {"450 nm": 47, "550 nm": 48, "633 nm": 52, "650 nm": 53}, "permittivity_at_633_nm": {"ε1": -1.1, "ε2": 16}, "interband_ε2": {"0.5 eV": 61, "0.75 eV": 45, "1 eV": 39, "1.25 eV": 29, "1.5 eV": 25, "2 eV": 16, "3 eV": 14, "5 eV": 8.3}, "plasmonic_quality_−ε1/ε2_at_633_nm": 0.07, "colour_CIELAB": {"L*": 75, "a*": 1, "b*": 2, "C*": 2}, "sunlight_absorbed_by_an_opaque_piece_percent": 44, "daylight_through_a_10_nm_film_percent": 28, "width_of_hyperbolic_range_eV": 0.0, "absorption_of_a_small_sphere_in_water_um2_per_um3": {"400 to 700 nm": 16, "700 to 1350 nm": 5.3}, "mean_interband_ε2_from_800_to_2500_nm": 38}, "structure": {"cell": {"a": 10.397, "b": 3.961, "c": 9.812, "beta": 116.79}, "sites": [["Zr", "4i", -0.0062, 0, 0.1709], ["Zr", "4i", 0.1844, 0, 0.6136], ["Rh", "4i", 0.2893, 0, 0.1458], ["Ga", "4i", 0.365, 0, 0.9316], ["Ga", "4i", 0.4677, 0, 0.6118]], "relaxed_in": "r²SCAN", "starting_structure": "a calculated one from the Alexandria database"}, "ground_state": {"method": "r²SCAN", "program": "dft", "energy_above_hull_meV_per_atom": 60, "magnetic_order": "none"}, "notes_on_the_results": {"notes": ["The free electrons' plasma energy is 3.12 eV (3.6 along b, 3.4 at 5° from a and 2.1 nearly perpendicular to the ab plane). The plasmon is given for light polarised in the direction in which the crystal conducts best. That polarisation's ε₁ first rises through zero at 2.98 eV, but with an ε₂ of 12 that is too damped to count as a plasmon. The lowest zero that is sharp, or has little loss, is the plasmon at 16.34 eV.", "For light polarised in the direction in which the crystal conducts best, the ε₂ of the transitions between bands is already over 1 at 0.3 eV, the lowest energy that is looked at, so no onset is given. A clear window, in which it stays under 1 just above the plasmon, is looked for only where the plasmon lies under 5 eV.", "At 633 nm, by axis, ε is −5.6 + 18i along b, −1.3 + 17i at 16° from a and 3.6 + 15i at 11° from c. Depending on the polarisation, the reflectance runs from 45 to 59%, a contrast of 13 points by the unrounded values.", "The absorption of a small sphere of it in water has no strong, clear peak between 0.5 and 5 eV, but rises to 50 μm² per μm³ by 5 eV. The sphere's plasmon needs ε₁ near −3.5 and a small ε₂.", "From 0.45 eV to 2.97 eV, ε₁ is negative for one polarisation and positive for another, and that is the widest of several such stretches. But to count as hyperbolic it has to be larger in size than ε₂ in both, and no such range is 0.05 eV wide. Within that stretch it comes nearest at 1.99 eV, where ε is −5.0 + 17i along b and 4.3 + 15i at 11° from c."]}, "run_times": {"this_property": ["r²SCAN single point with independent-particle optics (10 atoms, 384 k-points, 192-point k-mesh for the optics, 153 bands, k·p interpolation between the k-points): 83 s on 16 vCPUs (Intel Xeon)."]}}